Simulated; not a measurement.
{"formula": "LaPd4Ga6", "space_group": "P-6m2", "property": "orbital make-up of the electronic states", "method": {"name": "r²SCAN, with Löwdin's projections of the states", "program": "our DFT code", "known_error": "In our tests on 61 crystals, our DFT code and VASP agreed within 0.05 eV on a centre and 1 point on a share nine times in ten, but another choice of orbitals often changes a share by 10 to 60% of itself, and typically moves a centre by 0.1 eV, or by 0.3 for an early metal's d and 0.7 for a metal's p."}, "notes": ["Our DFT code projects the states on free atoms' orbitals, made orthogonal by Löwdin's method, and our own script averages over energy, so counts and shares are approximate.", "A shell's centre is the mean energy of the middle 80% of its filled states, over all its element's atoms, and its marks are the means around their 10% and 90% points. Its count includes its share of the bonds, so a formally empty shell has one too.", "Energies are from the Fermi level, and states are counted down to −12 eV, or −17 for La 5d, Ga 4s and Ga 4p. A shell may have gaps between its marks, so its centre is a mean and needn't be a level. Weight in a distant band can pull a mark far out, and the centre too.", "Densities of states are of both spins, and are converged to about 5%, except beside narrow peaks and in dips. Those at the Fermi level are averaged over about 0.1 eV, so beside a steep edge they take in its tail.", "The rest of the states lies in shells that aren't named, such as most elements' outer s, or in no orbital, as between the atoms. Most metals' empty p shells aren't projected on, so their neighbours' counts and shares take in part of that weight.", "The d shell of La is wide enough to take in part of the neighbours' states, so its weight in the filled states and at the Fermi level can be too high.", "The f shell of La is empty in the free atom, so its count is mixed in from other states, and its weight in the filled states and at the Fermi level depends much on the projection."], "structure": {"cell": {"a": 7.299, "c": 4.113}, "sites": [["La", "1a", 0, 0, 0], ["Pd", "1c", "1/3", "2/3", 0], ["Pd", "3k", 0.7966, 0.2034, 0.5], ["Ga", "3j", 0.5357, 0.4643, 0], ["Ga", "3k", 0.2008, 0.7992, 0.5]], "relaxed_in": "r²SCAN", "starting_structure": "a calculated one from the Alexandria database"}, "values": {"filled_shells": {"La 5d": {"electrons_per_atom": 2.1, "centre_eV": -2.65, "lower_mark_eV": -6.8, "upper_mark_eV": -0.4}, "La 4f": {"electrons_per_atom": 0.2, "centre_eV": -1.93, "lower_mark_eV": -4.9, "upper_mark_eV": -0.2}, "Pd 4d": {"electrons_per_atom": 9.2, "centre_eV": -3.65, "lower_mark_eV": -5.3, "upper_mark_eV": -2.1}, "Ga 4s": {"electrons_per_atom": 1.1, "centre_eV": -6.49, "lower_mark_eV": -9.5, "upper_mark_eV": -1.5}, "Ga 4p": {"electrons_per_atom": 2.0, "centre_eV": -3.63, "lower_mark_eV": -8.0, "upper_mark_eV": -0.7}}, "states_at_the_fermi_level_per_eV_per_atom": 0.34, "mean_states_per_eV_per_atom_in_ranges_from_the_fermi_level": {"−1.5 to 0 eV": 0.39, "−0.3 to 0 eV": 0.35, "0 to 0.3 eV": 0.35, "0 to 1.5 eV": 0.34}, "shares_at_the_fermi_level_percent": {"Ga 4p": 44, "Pd 4d": 22, "La 5d": 15, "Ga 4s": 11, "La 4f": 2, "the rest": 6}, "states_at_the_fermi_level_per_eV_per_atom_of_its_element": {"La 5d": 0.57, "La 4f": 0.087, "Pd 4d": 0.21, "Ga 4s": 0.067, "Ga 4p": 0.28}}, "ground_state": {"method": "r²SCAN", "program": "our DFT code", "energy_above_hull_meV_per_atom": 55, "magnetic_order": "none"}, "notes_on_the_results": {"notes": ["Within 1.5 eV of the Fermi level the density of states, per eV and atom and averaged over about 0.1 eV, is highest (0.47) at −1.00 eV. Within 1.5 eV of the Fermi level it is lowest (0.26) at +0.45 eV."]}, "run_times": {"this_property": ["Our DFT code, r²SCAN single point with density of states (11 atoms, 324 k-points, 1,936-point k-mesh for the density of states): 32 s on 16 vCPUs (AMD EPYC)."]}}